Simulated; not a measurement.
{"formula": "Fe6GaGe", "space_group": "P4/mmm", "property": "orbital make-up of the electronic states", "method": {"name": "r²SCAN, with Löwdin's projections of the states", "program": "our DFT code", "known_error": "In our tests on 61 crystals, our DFT code and VASP agreed within 0.05 eV on a centre and 1 point on a share nine times in ten, but another choice of orbitals often changes a share by 10 to 60% of itself, and typically moves a centre by 0.1 eV, or by 0.3 for an early metal's d and 0.7 for a metal's p."}, "notes": ["Our DFT code projects the states on free atoms' orbitals, made orthogonal by Löwdin's method, and our own script averages over energy, so counts and shares are approximate.", "A shell's centre is the mean energy of the middle 80% of its filled states, over all its element's atoms, and its marks are the means around their 10% and 90% points. Its count includes its share of the bonds, so a formally empty shell has one too.", "Energies are from the Fermi level, and states are counted down to −12 eV, or −17 for Ga 4s, Ga 4p, Ge 4s and Ge 4p. A shell may have gaps between its marks, so its centre is a mean and needn't be a level. Weight in a distant band can pull a mark far out, and the centre too.", "Densities of states are of both spins, and are converged to about 5%, except beside narrow peaks and in dips. Those at the Fermi level are averaged over about 0.1 eV, so beside a steep edge they take in its tail.", "The rest of the states lies in shells that aren't named, such as most elements' outer s, or in no orbital, as between the atoms. Most metals' empty p shells aren't projected on, so their neighbours' counts and shares take in part of that weight.", "The remaining notes are on the crystal's structure and ground state.", "r²SCAN puts the magnetic metals Cr, Fe and Co too low in energy beside many of their compounds, so one that has been made can seem unstable, most of all where that element is among its competing phases.", "r²SCAN can give a metal moments that are too large, or that the real one lacks, and can choose the wrong order."], "caution": "The crystal's structure or ground state is in some doubt; see the notes after the results.", "structure": {"cell": {"a": 4.249, "c": 5.363}, "sites": [["Fe", "1a", 0, 0, 0], ["Fe", "1d", 0.5, 0.5, 0.5], ["Fe", "4i", 0, 0.5, 0.2471], ["Ga", "1b", 0, 0, 0.5], ["Ge", "1c", 0.5, 0.5, 0]], "relaxed_in": "r²SCAN", "starting_structure": "a calculated one from the Open Quantum Materials Database"}, "values": {"filled_shells": {"Fe 3d": {"electrons_per_atom": 6.8, "centre_eV": -2.67, "lower_mark_eV": -4.7, "upper_mark_eV": -0.9}, "Ga 4s": {"electrons_per_atom": 1.3, "centre_eV": -7.95, "lower_mark_eV": -9.1, "upper_mark_eV": -3.8}, "Ga 4p": {"electrons_per_atom": 2.9, "centre_eV": -3.97, "lower_mark_eV": -6.6, "upper_mark_eV": -1.3}, "Ge 4s": {"electrons_per_atom": 1.5, "centre_eV": -10.14, "lower_mark_eV": -11.4, "upper_mark_eV": -4.9}, "Ge 4p": {"electrons_per_atom": 3.4, "centre_eV": -4.64, "lower_mark_eV": -6.7, "upper_mark_eV": -1.5}}, "states_at_the_fermi_level_per_eV_per_atom": 0.54, "mean_states_per_eV_per_atom_in_ranges_from_the_fermi_level": {"−1.5 to 0 eV": 0.86, "−0.3 to 0 eV": 0.45, "0 to 0.3 eV": 0.63, "0 to 1.5 eV": 0.57}, "shares_at_the_fermi_level_percent": {"Fe 3d": 78, "Ge 4p": 6, "Ga 4p": 5, "Ge 4s": 1, "Ga 4s": 1, "the rest": 9}, "states_at_the_fermi_level_per_eV_per_atom_of_its_element": {"Fe 3d": 0.56, "Ga 4s": 0.04, "Ga 4p": 0.22, "Ge 4s": 0.041, "Ge 4p": 0.25}}, "ground_state": {"method": "r²SCAN", "program": "our DFT code", "energy_above_hull_meV_per_atom": 49, "magnetic_order": "ferromagnetic"}, "notes_on_the_results": {"notes": ["Within 1.5 eV of the Fermi level the density of states, per eV and atom and averaged over about 0.1 eV, is highest (1.56) at the lower end of that range. Within 1.5 eV of the Fermi level it is lowest (0.41) at +1.05 eV.", "The remaining notes are on the crystal's structure and ground state.", "The crystal lies 49 meV per atom above another structure of this formula, one built by analogy with a form of Ni₆AlGe, in space group P4/mmm too but with its atoms arranged differently."]}, "run_times": {"this_property": ["Our DFT code, r²SCAN single point with density of states (8 atoms, 567 k-points, 3,072-point k-mesh for the density of states, spin-polarised): 29 s on 16 vCPUs (AMD EPYC)."]}}